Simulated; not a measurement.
{"formula": "HgCd4S5", "space_group": "R3m", "property": "electronic permittivity and Born charges", "method": {"name": "HSE06 perturbation theory, with the ions held, on the structure from r²SCAN+rVV10", "program": "dft", "known_error": "In our tests of HSE06 on 19 crystals without moments, the electronic permittivity was typically 2% from the measured one, and at worst 35% too low."}, "notes": ["The structure's stability wasn't tested in HSE06.", "The values leave out spin–orbit coupling.", "The remaining notes are on the crystal's structure and ground state.", "Without spin–orbit coupling, a narrow gap in r²SCAN+rVV10 of a compound of Sb, Te, Hg or Tl can be too wide as well as too narrow."], "caution": "Some of these results are doubtful; see the notes after them.", "values": {"electronic_permittivity": null, "refractive_index": null, "principal_refractive_indices": null, "birefringence": null, "reflectance_below_the_gap": null, "electronic_polarisability_Å3_per_formula_unit": null, "electronic_permittivity_tensor": null, "born_charges_e": null}, "structure": {"cell": {"a": 4.145, "c": 50.699}, "sites": [["Hg", "3a", 0, 0, 0], ["Cd", "3a", 0, 0, 0.1997], ["Cd", "3a", 0, 0, 0.3999], ["Cd", "3a", 0, 0, 0.5994], ["Cd", "3a", 0, 0, 0.7998], ["S", "3a", 0, 0, 0.0503], ["S", "3a", 0, 0, 0.2497], ["S", "3a", 0, 0, 0.45], ["S", "3a", 0, 0, 0.6494], ["S", "3a", 0, 0, 0.8498]], "relaxed_in": "r²SCAN+rVV10", "starting_structure": "a calculated one from the Alexandria database"}, "ground_state": {"method": "r²SCAN+rVV10", "program": "dft", "energy_above_hull_meV_per_atom": 12, "magnetic_order": "none"}, "notes_on_the_results": {"notes": ["The numbers that follow are only as calculated, and are too unsure to count as results. The response to a field didn't converge with the k-points of our usual mesh, and no finer one was run.", "Electronic permittivity ε∞, with the ions held: 5.60 in the plane of a and b and 5.42 along c, with a mean of 5.54. Well below the gap and above the vibrations, the mean gives a refractive index of 2.355, and the birefringence is 0.038, with the lower index for a field along c.", "Born charges in e, as means over directions, with their range over an element's sites: Hg +2.58, Cd +2.20 to +2.23, S −2.52 to −2.21.", "Where the gap without exact exchange is narrow or closed, as it is here, HSE06's electronic permittivity can be far off."]}, "run_times": {"this_property": ["HSE06 single point (10 atoms, 49 k-points): 57 s on 16 vCPUs (Intel Xeon).", "HSE06 DFPT permittivity and Born charges with their ground state (10 atoms, 49 k-points): 15 min on 16 vCPUs (AMD EPYC).", "Together these used 4.3 vCPU-hours."]}}